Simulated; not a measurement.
{"formula": "Ga8As7P", "space_group": "F-43m", "property": "orbital make-up of the electronic states", "method": {"name": "r²SCAN, with Löwdin's projections of the states", "program": "our DFT code", "known_error": "In our tests on 61 crystals, our DFT code and VASP agreed within 0.05 eV on a centre and 1 point on a share nine times in ten, but another choice of orbitals often changes a share by 10 to 60% of itself, and typically moves a centre by 0.1 eV, or by 0.3 for an early metal's d and 0.7 for a metal's p."}, "notes": ["Our DFT code projects the states on free atoms' orbitals, made orthogonal by Löwdin's method, and our own script averages over energy, so counts and shares are approximate.", "A shell's centre is the mean energy of the middle 80% of its filled states, over all its element's atoms, and its marks are the means around their 10% and 90% points. Its count includes its share of the bonds, so a formally empty shell has one too.", "Energies are from the valence-band top, and states are counted down to −17 eV. A shell may have gaps between its marks, so its centre is a mean and needn't be a level. Weight in a distant band can pull a mark far out, and the centre too.", "The shares of the highest filled and the lowest empty state are means over any states that are degenerate with them. Those within 0.3 eV can differ, since a flatter band nearby can outweigh that state.", "The rest of the states lies in shells that aren't named, such as most elements' outer s, or in no orbital, as between the atoms.", "The remaining notes are on the crystal's structure and ground state.", "The gap in r²SCAN is typically 20 to 30% too narrow, by our tests."], "caution": "Some of these results are doubtful; see the notes after them.", "values": {"filled_shells": {"Ga 4s": {"electrons_per_atom": 1.1, "centre_eV": -7.03, "lower_mark_eV": -11.9, "upper_mark_eV": -3.7}, "Ga 4p": {"electrons_per_atom": 1.8, "centre_eV": null, "lower_mark_eV": null, "upper_mark_eV": -1.4}, "As 4s": {"electrons_per_atom": 1.4, "centre_eV": -11.01, "lower_mark_eV": -12.8, "upper_mark_eV": -6.7}, "As 4p": {"electrons_per_atom": 3.6, "centre_eV": -3.04, "lower_mark_eV": -6.5, "upper_mark_eV": -1.0}, "P 3p": {"electrons_per_atom": 3.7, "centre_eV": -3.38, "lower_mark_eV": -6.6, "upper_mark_eV": -1.4}}, "shares_within_0.3_eV_of_the_valence_band_top_percent": {"As 4p": 76, "Ga 4p": 15, "P 3p": 7, "the rest": 2}, "shares_within_0.3_eV_of_the_conduction_band_bottom_percent": {"Ga 4s": 46, "As 4s": 23, "Ga 4p": 13, "As 4p": 5, "P 3p": 3, "the rest": 10}, "shares_of_the_highest_filled_state_percent": {"As 4p": 79, "Ga 4p": 12, "P 3p": 7, "the rest": 2}, "shares_of_the_lowest_empty_state_percent": {"Ga 4s": 58, "As 4s": 31, "the rest": 10}}, "structure": {"cell": {"a": 11.278}, "sites": [["Ga", "16e", 0.1251, 0.1251, 0.1251], ["Ga", "16e", 0.6227, 0.6227, 0.6227], ["As", "4a", 0, 0, 0], ["As", "24g", -0.0001, 0.25, 0.25], ["P", "4b", 0.5, 0.5, 0.5]], "relaxed_in": "r²SCAN", "starting_structure": "an ordered model of a disordered alloy, made by putting other elements into a structure from the Materials Project or the Crystallography Open Database and relaxing it with the learned potential PET-OMat"}, "ground_state": {"method": "r²SCAN", "program": "our DFT code", "energy_above_hull_meV_per_atom": 3, "magnetic_order": "none"}, "notes_on_the_results": {"notes": ["Part of Ga 4p lies far down, among the s bands, which pull its lower mark down to −11.4 eV, and can pull its centre too, which comes out at −4.54 eV, so neither is given as a value.", "At the conduction-band bottom the band is so light that few k-points lie near it, so the shares within 0.3 eV of it may be off by 10 points."]}, "run_times": {"this_property": ["Our DFT code, r²SCAN single point with density of states (16 atoms, 4×4×4 k-mesh, 9×9×9 k-mesh for the density of states): 33 s on 16 vCPUs (Intel Xeon)."]}}